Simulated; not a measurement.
{"formula": "TiCo3Ga2", "space_group": "P4/mmm", "property": "orbital make-up of the electronic states", "method": {"name": "r²SCAN, with Löwdin's projections of the states", "program": "our DFT code", "known_error": "In our tests on 61 crystals, our DFT code and VASP agreed within 0.05 eV on a centre and 1 point on a share nine times in ten, but another choice of orbitals often changes a share by 10 to 60% of itself, and typically moves a centre by 0.1 eV, or by 0.3 for an early metal's d and 0.7 for a metal's p."}, "notes": ["Our DFT code projects the states on free atoms' orbitals, made orthogonal by Löwdin's method, and our own script averages over energy, so counts and shares are approximate.", "A shell's centre is the mean energy of the middle 80% of its filled states, over all its element's atoms, and its marks are the means around their 10% and 90% points. Its count includes its share of the bonds, so a formally empty shell has one too.", "Energies are from the Fermi level, and states are counted down to −12 eV, or −17 for Ti 3d, Ga 4s and Ga 4p. A shell may have gaps between its marks, so its centre is a mean and needn't be a level. Weight in a distant band can pull a mark far out, and the centre too.", "Densities of states are of both spins, and are converged to about 5%, except beside narrow peaks and in dips. Those at the Fermi level are averaged over about 0.1 eV, so beside a steep edge they take in its tail.", "The rest of the states lies in shells that aren't named, such as most elements' outer s, or in no orbital, as between the atoms. Most metals' empty p shells aren't projected on, so their neighbours' counts and shares take in part of that weight.", "The remaining notes are on the crystal's structure and ground state.", "r²SCAN puts the magnetic metals Cr, Fe and Co too low in energy beside many of their compounds, so one that has been made can seem unstable, most of all where that element is among its competing phases.", "r²SCAN can give a metal moments that are too large, or that the real one lacks, and can choose the wrong order."], "caution": "The crystal's structure or ground state is in some doubt; see the notes after the results.", "structure": {"cell": {"a": 2.963, "c": 8.352}, "sites": [["Ti", "1a", 0, 0, 0], ["Co", "1d", 0.5, 0.5, 0.5], ["Co", "2h", 0.5, 0.5, 0.1675], ["Ga", "2g", 0, 0, 0.3364]], "relaxed_in": "r²SCAN", "starting_structure": "a calculated one from the Alexandria database"}, "values": {"filled_shells": {"Ti 3d": {"electrons_per_atom": 2.9, "centre_eV": -2.72, "lower_mark_eV": -4.5, "upper_mark_eV": -1.1}, "Co 3d": {"electrons_per_atom": 7.9, "centre_eV": -2.28, "lower_mark_eV": -4.0, "upper_mark_eV": -1.0}, "Ga 4s": {"electrons_per_atom": 1.1, "centre_eV": -7.71, "lower_mark_eV": -10.6, "upper_mark_eV": -3.8}, "Ga 4p": {"electrons_per_atom": 2.5, "centre_eV": -4.43, "lower_mark_eV": -8.7, "upper_mark_eV": -1.4}}, "states_at_the_fermi_level_per_eV_per_atom": 0.29, "mean_states_per_eV_per_atom_in_ranges_from_the_fermi_level": {"−1.5 to 0 eV": 0.82, "−0.3 to 0 eV": 0.33, "0 to 0.3 eV": 0.34, "0 to 1.5 eV": 0.78}, "shares_at_the_fermi_level_percent": {"Co 3d": 57, "Ti 3d": 16, "Ga 4p": 15, "Ga 4s": 3, "the rest": 10}, "states_at_the_fermi_level_per_eV_per_atom_of_its_element": {"Ti 3d": 0.27, "Co 3d": 0.33, "Ga 4s": 0.023, "Ga 4p": 0.13}}, "ground_state": {"method": "r²SCAN", "program": "our DFT code", "energy_above_hull_meV_per_atom": 98, "magnetic_order": "antiferromagnetic"}, "notes_on_the_results": {"notes": ["Within 1.5 eV of the Fermi level the density of states, per eV and atom and averaged over about 0.1 eV, is highest (1.98) at the lower end of that range. Within 1.5 eV of the Fermi level it is lowest (0.29) at the Fermi level.", "The remaining notes are on the crystal's structure and ground state.", "Another structure of this formula, one from Alexandria in space group P-3m1, lies 73 meV per atom below the crystal."]}, "run_times": {"this_property": ["Our DFT code, r²SCAN single point with density of states (12 atoms, 432 k-points, 1,936-point k-mesh for the density of states, spin-polarised): 81 s on 16 vCPUs (Intel Xeon)."]}}